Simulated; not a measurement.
{"film": "amorphous Ga–Zn oxide (Ga:Zn = 5:1)", "defect": "one added O", "series": "Added O atoms in amorphous Ga–Zn oxide (Ga:Zn = 5:1), from site to site", "method": "Plane-wave PAW DFT in our DFT code, at the one k-point (¼, ¼, ¼) and at the film's own fixed lattice. r²SCAN found the structures, with the middle of a smooth cutoff at 330 eV in the searches and then at 540 eV. HSE06, DD-PBE0 and HISS are single points at those structures, at 510 eV. DD-PBE0 has 1/ε∞ = 0.309 of exact exchange, by the film's calculated ε∞, and HISS is a double range-separated hybrid. An even number of electrons was relaxed without spin, and then tested for a lower magnetic state in r²SCAN, but in the hybrids only at a peroxide's saddles with a narrow gap. \"HSE06, relaxed\" is no single point, but has each structure converged again in HSE06. At each charge DFT relaxed starting structures about the site. Where a first round of those gave a form of the wanted sort, with an even number of electrons, a learned potential proposed more. The lowest form of that sort was taken, which needn't be the lowest in the cell. Where hops were searched, it then settled, step by step, into any lower minimum that it reaches with its charge kept, either over less than 0.2 eV or, if that minimum is no hop away, by a way no higher than its lowest hop. The film wasn't annealed about it. At −2 the added O is an oxide ion like the rest, and is taken to be the one that is left over when all O are matched to the perfect film's sites by the least movement. At 0 two O are bonded, as a peroxide. The first starts lay within about 3.5 Å of the chosen O, and were followed wherever they relaxed to. The charge −1, which has one hole within 4.2 Å of the added O, was searched from their forms. A single hole counts as trapped if two atoms have at least 0.45 of its spin in r²SCAN, by Hirshfeld's moments. r²SCAN tends to spread a hole, and to distort the film too little about it. It may find none where a hybrid would, and the hybrids' single points may bind one too weakly. That, or a missed form, would make the correlation energy U too low. So a hole was also relaxed in HSE06 directly, with the metals pushed back from one O near the defect, and the spin set there. It began from r²SCAN's lowest minimum, or from the form with no hole, and r²SCAN's starts may include its result. In \"HSE06, relaxed\", levels and comparisons between sites take the lower of the two forms, unless that hole went over 4.2 Å away. Where it's over 0.1 eV the lower, those comparisons leave out the other methods' values that involve this charge, as a film's means always do. They leave out those values in every method where HSE06's hole didn't stay at the defect, and r²SCAN's lies over 0.2 eV above one that spread or went elsewhere. A formation energy has the Fermi level at the same method's conduction edge, counts O from ½O₂ at rest, and has Kumagai and Oba's correction for a charge's images. A level (q/q′) is the Fermi level at which those charges' lowest forms tie. Unless they say otherwise, levels are counted from the same method's conduction edge in the perfect cell, with its atoms at rest, so a positive one is in the band. The valence edge is that cell's highest filled level, and a level under it means that the holes would rather be in the band. Two charges' forms may lie at different places, and what is calculated from both then includes the energy of that move. The edges are from a 2×2×2 mesh through Γ. Electrons that spread over more than a quarter of the atoms are the band's, and give no value. Atoms' charges and spins, lengths and harmonic wavenumbers are r²SCAN's, the last with all but the defect's own atoms held. A free energy adds the ideal gases, those atoms' modes and an O₂'s spin states, less the chosen O's three modes for each O of the film that those atoms include or replace, and no other change in the film's vibrations or edges. To see whether the glass itself had relaxed, each of r²SCAN's forms was undone and relaxed, which can miss a gain. A form one hop away wasn't, and may include one. It's the end of a hop that was recorded, and others may end lower. In, Ga and Zn count as bonded to O, F or N within 2.65, 2.35 and 2.5 Å, and to Cl within 0.35 more. Two anions are bonded within 2.1 Å, or 2.3 with Cl. A metal's count of O leaves out an added O₂. Its bond to O is broken or made if it passes that length by 0.15 Å on both sides. Coordinates are in Å from the middle of the defect's anions, or from the O that has most of a lone hole, as are a form's distances to the chosen site and to other forms. The film's change leaves out any atom that is added or taken out, with its bonds.", "film's_making": "The film is modelled by 8 cubic, periodic and stoichiometric cells of 174 atoms, with no surface and no hydrogen of their own. A learned potential cooled each from a melt, at 10 K/ps from 1,900 to 700 K, at no pressure. r²SCAN relaxed the cells to zero pressure, though a cube keeps a shear stress of about 1 GPa, and aged them: it put a vacancy (neutral, and +2) or a proton at each O, or a hydride beside each metal atom, relaxed, undid that and relaxed again, and kept any form that was over 0.04 eV lower with no O–O or metal–metal bond. A wider search can still find lower ones. A sputtered or ALD film isn't made so, and its structure may differ.", "known_errors": "At 30 sites of ten such defects in three compositions, r²SCAN's search was repeated with up to twice the starts and other random shakes. Of their 55 forms, 51 kept their energy within 0.05 eV. The other four differed by 0.3 to 0.5 eV (20 to 35% of r²SCAN's mean gap), two each way, so a search can miss a lower form. In cells four times as large, relaxed again in r²SCAN at the lower cutoff and with no new search, 55 formation energies moved by 0.13 eV, and 39 levels by 0.12 (root mean squares; both about 9% of that gap). Those of charged added O, of two holes and of two trapped electrons moved by up to 0.5. At the same structures, 16 r²SCAN levels differed in VASP by 0.04 eV, and 47 formation energies by 0.08 (root mean squares; 3 and 6% of that gap). From each method's conduction edge, 27 two-electron levels of added O, and of N, F or Cl in an O's place, lay on average 0.60 eV higher in r²SCAN than in the RPA with G₀W₀'s edge, and 0.42 higher in HSE06 (20 and 14% of G₀W₀'s gap). DD-PBE0's and HISS's differed from the RPA's by 2 and 4% of it (root mean squares).", "lab_check": "No energy or level of this defect in an amorphous film was compared with a measurement, so those and their trends with composition are unchecked. We found no sound measured energy of a peroxide of In, Ga or Zn. In crystals, the enthalpies of making Li₂O₂, SrO₂ and BaO₂ from their metals' oxides and O₂ were compared with measured ones, at 298 K and with r²SCAN's harmonic modes. HSE06's were too high by 0.29 eV for each added O (a root mean square; 49% of their size), which misses our bar of 0.2 eV, DD-PBE0's by 49%, HISS's by 41% and r²SCAN's by 27%. HSE06's changes between metals were off by 17% of the measured changes, within our bar of 50%. HSE06's gap of amorphous InGaZnO₄ is 21% under measured ones, and DD-PBE0's and HISS's are 8 to 9% over.", "cell": {"atoms": "Ga60 Zn12 O102", "side_Å": 12.78, "film's_density_g/cm³": 5.2}, "site": "cell 4, site 130, an O that was chosen at random, apart from its cell's others", "cell's_gap_eV": {"r²SCAN": 2.16, "HSE06": 3.33, "DD-PBE0": 4.65, "HISS": 4.38, "HSE06, relaxed": 3.34}, "calculated_static_permittivity_in_the_correction": 11.0, "charges": [{"charge": "0", "starting_structures": "42", "it_is": "a peroxide ion", "bonds": ["O–O at 1.473 Å"], "its_anions": [{"atom": "O", "its_metals_(and_how_many_O_each_has)": "Ga at 1.89 Å (5 O)", "Bader_charge_e": -0.67}, {"atom": "O", "its_metals_(and_how_many_O_each_has)": "Ga at 1.93 Å (5 O), Ga at 1.96 Å (5 O)", "Bader_charge_e": -0.76}], "from_the_chosen_site_Å": 3.13, "film's_change": {"furthest_move": "O by 0.70 Å", "move_over_0.5_Å": "1 O", "bonds_broken": "1 Ga–O"}, "atoms_within_3.5_Å_xyz": "O 0.45 -0.40 -0.42; O -0.45 0.40 0.42; Ga 1.36 0.84 -1.53; Ga 0.58 0.72 2.02; Ga -1.51 1.61 -0.70; O 0.27 -1.22 2.19; O 0.09 2.23 -1.41; O -1.92 0.26 -1.87; Zn -2.09 -1.56 -1.21; Ga -1.60 -1.33 2.25; O -2.30 2.06 0.95; O -2.27 -2.22 0.67; O 2.59 1.91 -0.50; O 2.41 0.56 2.13; O 0.54 2.63 1.88; O 2.65 -0.45 -2.04; O 1.90 -2.80 -0.01; Ga 1.25 -2.67 1.73; O -1.03 0.61 3.28", "its_own_atoms'_wavenumbers_cm⁻¹": [907, 635, 505, 334, 291, 237], "formation_energy_eV": {"r²SCAN": 0.75, "HSE06": 0.94, "DD-PBE0": 0.94, "HISS": 0.9, "HSE06, relaxed": 0.93}, "to_add_for_a_free_energy_eV": {"against": "0.2 bar of O₂"}}, {"charge": "−1", "starting_structures": "24, of which 7 trapped their charge on other atoms", "its_anions": [{"atom": "O", "its_metals_(and_how_many_O_each_has)": "Ga at 1.90 Å (4 O), Ga at 1.93 Å (4 O), Ga at 1.98 Å (6 O)", "Bader_charge_e": -1.34}], "atoms_with_at_least_0.1_of_the_hole's_spin": [{"atom": "O", "its_metals_(and_how_many_O_each_has)": "Ga at 2.00 Å (5 O), Ga at 2.00 Å (5 O), Ga at 2.06 Å (6 O)", "Bader_charge_e": -0.98, "spin": 0.56, "is_the_defect's_own_atom": false}, {"atom": "O", "its_metals_(and_how_many_O_each_has)": "Ga at 1.83 Å (4 O), Ga at 1.86 Å (5 O), Ga at 2.01 Å (6 O)", "Bader_charge_e": -1.18, "spin": 0.23, "from_the_first_Å": 2.26, "is_the_defect's_own_atom": false}], "from_the_chosen_site_Å": 5.78, "film's_change": {"furthest_move": "O by 1.44 Å", "move_over_0.5_Å": "12 O, 7 Ga and 1 Zn", "bonds_broken": "8 Ga–O and 1 Zn–O", "bonds_made": "9 Ga–O and 4 Zn–O"}, "atoms_within_3.5_Å_xyz": "O 0.00 0.00 0.00; Ga 1.77 0.71 0.03; Ga 0.11 -1.86 0.53; Ga -1.10 0.32 -1.61; Ga -0.25 1.32 2.21; O 1.46 1.87 1.47; O -1.57 -2.02 1.19; O 2.69 -0.74 0.58; O 0.27 -0.09 -2.86; Ga -2.63 -0.57 1.29; O 0.64 -2.75 -1.02; O -2.97 0.18 -0.49; O -1.79 -1.54 -1.92; O -1.16 2.21 -1.83; O 2.27 1.57 -1.51; O -2.02 0.81 2.34; O -0.76 2.98 0.90; O 1.07 -2.53 1.94; O 0.83 0.15 3.32", "formation_energy_eV": {"r²SCAN": -0.35, "HSE06": -0.08, "DD-PBE0": -0.57, "HISS": -0.44, "HSE06, relaxed": -0.12}, "of_which_the_images'_correction_in_r²SCAN_eV": 0.11, "the_hole_as_it_relaxed_in_HSE06_directly,_with_that_method's_lengths_and_spins": {"its_anions": [{"atom": "O", "its_metals_(and_how_many_O_each_has)": "Ga at 1.90 Å (4 O), Ga at 1.92 Å (4 O), Ga at 1.96 Å (6 O)"}], "atoms_with_at_least_0.1_of_the_hole's_spin": [{"atom": "O", "its_metals_(and_how_many_O_each_has)": "Ga at 2.02 Å (5 O), Ga at 2.04 Å (5 O), Ga at 2.08 Å (6 O)", "spin": 0.68, "is_the_defect's_own_atom": false}, {"atom": "O", "its_metals_(and_how_many_O_each_has)": "Ga at 1.82 Å (4 O), Ga at 1.85 Å (5 O), Ga at 2.01 Å (6 O)", "spin": 0.19, "from_the_first_Å": 2.22, "is_the_defect's_own_atom": false}], "from_the_chosen_site_Å": 5.78, "from_the_other_charges'_forms_Å": {"0": 4.3, "−2": 0.0}, "film's_change": {"furthest_move": "O by 1.43 Å", "move_over_0.5_Å": "11 O, 7 Ga and 1 Zn", "bonds_broken": "8 Ga–O and 1 Zn–O", "bonds_made": "8 Ga–O and 4 Zn–O"}, "formation_energy_eV": {"HSE06, relaxed": -0.12}}}, {"charge": "−2", "starting_structures": "39", "it_is": "an oxide ion", "its_anions": [{"atom": "O", "its_metals_(and_how_many_O_each_has)": "Ga at 1.89 Å (4 O), Ga at 1.92 Å (4 O), Ga at 2.06 Å (6 O)", "Bader_charge_e": -1.34}], "from_the_chosen_site_Å": 5.77, "film's_change": {"furthest_move": "O by 1.46 Å", "move_over_0.5_Å": "13 O, 6 Ga and 1 Zn", "bonds_broken": "8 Ga–O and 1 Zn–O", "bonds_made": "9 Ga–O and 4 Zn–O"}, "atoms_within_3.5_Å_xyz": "O 0.00 0.00 0.00; Ga 1.75 0.70 0.02; Ga 0.04 -1.85 0.53; Ga -1.13 0.25 -1.70; Ga -0.25 1.33 2.19; O 1.46 1.89 1.47; O -1.71 -1.61 -1.61; O -1.57 -2.00 1.35; O 2.74 -0.69 0.60; O 0.30 -0.19 -2.91; Ga -2.63 -0.55 1.31; O 0.67 -2.77 -0.97; O -3.00 0.19 -0.45; O -1.12 2.18 -1.82; O 2.25 1.57 -1.52; O -2.02 0.86 2.33; O -0.76 3.00 0.92; O 1.07 -2.50 1.93; O 0.84 0.17 3.33", "its_own_atoms'_wavenumbers_cm⁻¹": [587, 472, 314], "highest_filled_Kohn–Sham_level,_where_it's_over_the_valence_edge_and_lies_at_the_defect,_from_the_conduction_edge_eV": {"r²SCAN": -1.69, "HSE06": -2.87, "DD-PBE0": -4.18, "HISS": -3.91, "HSE06, relaxed": -2.86}, "formation_energy_eV": {"r²SCAN": -2.13, "HSE06": -2.33, "DD-PBE0": -3.39, "HISS": -3.17, "HSE06, relaxed": -2.35}, "of_which_the_images'_correction_in_r²SCAN_eV": 0.46, "to_add_for_a_free_energy_eV": {"against": "0.2 bar of O₂"}}], "between_the_charges'_forms_in_r²SCAN_Å": {"0 and −1": 4.3, "0 and −2": 4.3, "−1 and −2": 0.0}, "levels_from_the_conduction_edge_eV": {"(0/−2)": {"r²SCAN": -1.44, "HSE06": -1.63, "DD-PBE0": -2.16, "HISS": -2.04, "HSE06, relaxed": -1.64}, "(0/−1)": {"r²SCAN": -1.09, "HSE06": -1.02, "DD-PBE0": -1.51, "HISS": -1.34, "HSE06, relaxed": -1.06}, "(−1/−2)": {"r²SCAN": -1.78, "HSE06": -2.25, "DD-PBE0": -2.82, "HISS": -2.73, "HSE06, relaxed": -2.23}}, "those_levels_over_the_valence_edge_eV": {"(0/−2)": {"r²SCAN": 0.73, "HSE06": 1.69, "DD-PBE0": 2.48, "HISS": 2.35, "HSE06, relaxed": 1.7}, "(0/−1)": {"r²SCAN": 1.07, "HSE06": 2.31, "DD-PBE0": 3.14, "HISS": 3.04, "HSE06, relaxed": 2.28}, "(−1/−2)": {"r²SCAN": 0.38, "HSE06": 1.08, "DD-PBE0": 1.83, "HISS": 1.66, "HSE06, relaxed": 1.11}}, "correlation_energy_U,_the_second_electron's_level_less_the_first's_eV": {"r²SCAN": -0.69, "HSE06": -1.23, "DD-PBE0": -1.31, "HISS": -1.38, "HSE06, relaxed": -1.17}, "stablest_of_these_charges_at_the_conduction_edge,_before_any_hop": {"r²SCAN": "−2", "HSE06": "−2", "DD-PBE0": "−2", "HISS": "−2", "HSE06, relaxed": "−2"}, "those_methods_agree_on_it": true, "notes": ["At charge −2, this is the form into which it settled while its hops were searched, 0.67 eV under the first search's lowest in r²SCAN.", "At charge −1, the film doesn't go back once the defect is undone, but in r²SCAN stays 0.06 eV over where it began.", "At charge −2, the film doesn't go back once the defect is undone, but in r²SCAN stays 0.06 eV over where it began."], "note_on_the_runs": "A run of rough relaxations has up to four, with the time of all and the steps of the longest.", "run_times": ["rough r²SCAN relaxations of a search, in our DFT code, 61 runs (174 to 175 atoms): 89 to 3,138 s each on 4 vCPUs (AMD EPYC, AMD EPYC 9755, Intel Xeon).", "relaxations with a learned potential, and not DFT, 2 runs (175 atoms): 8 to 9 s each on one shared H100.", "r²SCAN relaxation and single point, in our DFT code, 8 runs (174 to 175 atoms): 161 to 654 s each on 8 vCPUs (AMD EPYC, AMD EPYC 9755, Intel Xeon).", "single points in HSE06, DD-PBE0, HISS, with the search for lower states, in our DFT code, 6 runs (175 atoms): 38 to 102 s each on one H100.", "HSE06 relaxation and single point, in our DFT code, 9 runs (175 atoms): 20 to 89 s each on one H100.", "r²SCAN force constants by finite differences, in our DFT code, 4 runs (174 to 175 atoms): 281 to 575 s each on 8 vCPUs (AMD EPYC, AMD EPYC 9755, Intel Xeon).", "the molecule O₂ in each method, in our DFT code (2 atoms): 44 s on one H200.", "rough r²SCAN relaxations of a search, in our DFT code (174 atoms): 8 s on one H200.", "r²SCAN relaxation and single point, in our DFT code (174 atoms): 11 s on one H200.", "single points in HSE06, DD-PBE0, HISS, with the search for lower states, in our DFT code (174 atoms): 35 s on one H200.", "HSE06 relaxation and single point, in our DFT code (174 atoms): 18 s on one H200.", "single points in r²SCAN, HSE06, DD-PBE0, HISS, with the search for lower states, in our DFT code (174 atoms): 113 s on one H200.", "single points in HSE06, with the search for lower states, in our DFT code (174 atoms): 34 s on one H200."]}